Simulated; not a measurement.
{"formula": "Cs2PaCl2F4", "space_group": "C2/m", "property": "band gap", "method": {"name": "HSE06, without phonons or spin–orbit coupling", "program": "dft", "known_error": "We have no test on such magnets, and in our tests on four magnetic dioxides of actinides HSE06 missed the measured gap by 0.3 eV on average."}, "notes": ["Spin–orbit coupling, which is left out, splits a partly filled f shell, and may change this gap markedly.", "Coordinates of k are in the reciprocal axes of the conventional cell.", "The remaining notes are on the crystal's structure and ground state.", "Few compounds of Pa have been made, so a missing competing phase is likelier than usual.", "A partly filled 5f shell has several states in r²SCAN, and a calculation can end in one that is up to 0.1 eV per atom above the lowest, with another gap and another ranking of the magnetic orders.", "r²SCAN puts the filled 5f levels of protactinium too high and the empty ones too low, so the real gap may be much wider than r²SCAN's, as it was by 1.5 to 2 eV in our tests of three dioxides.", "r²SCAN+rVV10 can choose the wrong magnetic order, or give one to a crystal that really has none."], "caution": "The crystal's structure or ground state is in some doubt; see the notes after the results.", "structure": {"cell": {"a": 13.156, "b": 6.847, "c": 5.104, "beta": 93.48}, "sites": [["Cs", "4i", 0.3629, 0, 0.302], ["Pa", "2a", 0, 0, 0], ["Cl", "4i", 0.1832, 0, 0.7728], ["F", "8j", 0.0571, 0.2383, 0.2447]], "relaxed_in": "r²SCAN+rVV10", "starting_structure": "a calculated one from the Alexandria database"}, "values": {"band_gap_eV": 3.59, "gap_type": "direct", "valence_top_at": "zone-boundary point k = (1, 0, 0)", "conduction_bottom_at": "zone-boundary point k = (1, 0, 0)", "least_direct_gap_eV": 3.59, "band_gap_with_spin_orbit_eV": null, "sizes_of_the_largest_moments_within_atomic_spheres_μB": {"Pa": 0.78}}, "ground_state": {"method": "r²SCAN+rVV10", "program": "dft", "energy_above_hull_meV_per_atom": 75, "band_gap_eV": 1.42, "band_gap_with_spin_orbit_eV": 1.17, "magnetic_order": "ferromagnetic", "kind_of_order_is_decided_in_this_method": false}, "notes_on_the_results": {"notes": ["Both edges belong to the majority spin.", "The conduction bands are as low at a point near k = (0.5, 0, −0.25), to within 0.01 eV.", "HSE06 with spin–orbit coupling isn't set up here for magnets. The change that the coupling makes in r²SCAN+rVV10 would leave a gap of 3.34 eV, but what it does to this partly filled shell there needn't hold in HSE06.", "The remaining notes are on the crystal's structure and ground state.", "The ground state's moments on protactinium are the spins alone, without the orbital moments that spin–orbit coupling brings. The real moments on protactinium, and their order, may be quite different, or they may vanish.", "The magnetic order is undecided, since the lowest states are too close to rank with confidence."]}, "run_times": {"this_property": ["HSE06 single point with band energies, 2 runs (9 atoms, 32 k-points, bands at 3 k-points, spin-polarised): 86 s to 1.7 min each on 16 vCPUs (AMD EPYC).", "PBEsol+U single point, 2 runs (9 atoms, 15 k-points, spin-polarised): 3 to 5 s each on 4 vCPUs (AMD EPYC).", "PBEsol+U search for the lowest filling of the orbitals (9 atoms, 15 k-points, spin-polarised, light settings): 4 s on 4 vCPUs (AMD EPYC).", "Together these used 51 vCPU-minutes."]}}